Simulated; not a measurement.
{"formula": "Hg3BeTe4", "space_group": "I-42m", "property": "second-order optical susceptibility", "method": {"name": "r²SCAN perturbation theory to third order, for the electrons at low frequency with the ions held, on the structure from r²SCAN+rVV10", "program": "The DFT code, with our own scripts for the figures over directions", "known_error": "The error of these figures isn't known, since our tests against measurement counted no such run."}, "notes": ["The response has local fields but no excitons, and keeps r²SCAN's own gap, which is about 0.5 eV on its k-mesh, though a mesh can miss the band edges.", "A direction in square brackets is a lattice vector's.", "If spin–orbit coupling, which this response leaves out, makes the real gap narrower than r²SCAN's is without it, the electrons' response is probably larger, and if it closes or inverts the gap these values don't hold.", "The remaining notes are on the crystal's structure and ground state.", "The ground state's two gaps alone don't show whether spin–orbit coupling has inverted the bands.", "With spin–orbit coupling a gap in r²SCAN+rVV10 is usually too narrow, unless the bands are inverted, so it needn't be nearer the real one than the gap without."], "caution": "Some of these results are doubtful; see the notes after them.", "values": {"powder_d_pm_per_V": null, "largest_d_with_pump_and_harmonic_polarised_alike_pm_per_V": null}, "structure": {"cell": {"a": 6.3, "c": 12.514}, "sites": [["Hg", "2a", 0, 0, 0], ["Hg", "4d", 0, 0.5, 0.25], ["Be", "2b", 0, 0, 0.5], ["Te", "8i", 0.2239, 0.2239, 0.3861]], "relaxed_in": "r²SCAN+rVV10", "starting_structure": "a calculated one from the Alexandria database"}, "ground_state": {"method": "r²SCAN+rVV10", "program": "dft", "energy_above_hull_meV_per_atom": 14, "magnetic_order": "none"}, "notes_on_the_results": {"notes": ["This run failed a check, so its figures are only in these notes, as calculated, and aren't given as values. In r²SCAN+rVV10 the least direct gap is only 0.45 eV, under our limit of 0.7 eV, below which a response of third order depends strongly on the gap, and may not be converged.", "d = χ⁽²⁾/2 in pm/V, with x, y and z along a, b and c: d₁₄ = −261, and symmetry gives the rest.", "Kurtz and Perry's root mean square over orientations, as for a powder, is 221 pm/V. With the pump and its harmonic polarised alike, d reaches 301 pm/V, along [221].", "The electrons' refractive index at low frequency is 3.441 for light polarised across c and 3.353 along it. Miller's ratio, the powder's d over the cube of the mean susceptibility of 10.6, is 0.183 pm/V. The run bounds its own numerical error at 0.11 pm/V in an entry of d.", "The remaining notes are on the crystal's structure and ground state.", "In r²SCAN+rVV10, a gap as narrow as this crystal's is often half the real one, or less."]}, "run_times": {"this_property": ["r²SCAN DFPT Raman tensors and χ⁽²⁾ with their ground state (8 atoms, 4×4×4 k-mesh, 7×7×7 k-mesh for the density and further k-points of its own for the field's response): 27 min on 16 vCPUs (AMD EPYC)."]}}